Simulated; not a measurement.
{"step": "NH2N* → NH2* + N*", "face": "W(110)", "about": "Part of a network of reactions for the thermal atomic layer deposition of W on itself. The slab was cut from the crystal at rev-vdW-DF2's lattice (a = 3.172 Å), and is 6.7 Å thick, with its lowest 50% of atoms held. In rev-vdW-DF2's tests of this slab with Cl, CO and an adatom, a finer k-mesh than the energies' moved an energy of adsorption by up to 0.04 eV (2.1%), a wider cell (where the site was the same) by 0.010 eV (0.5%), and more held layers by 0.02 eV (0.8%), where the percentages are of those energies' mean size.", "method": "Plane-wave PAW DFT in our DFT code. rev-vdW-DF2 made the structures and vibrations, from starts that learned potentials proposed, and r²SCAN+rVV10, optB88-vdW and RPBE are single points on those structures. optB88-vdW is close kin to rev-vdW-DF2, so their agreement shows little, and RPBE has no dispersion, so it binds large fragments too weakly. A star marks what is adsorbed. Each fragment is alone in its cell on a clean face, where a film that grows is crowded and rough. Energies are electronic, with no zero-point energy unless they say so. The slab is W64, with its lowest 32 atoms held, in a cell of 1.14 nm² by 22.5 Å, with a dipole correction. Its k-mesh is 3×3 for structures and 3×3 for energies, which are extrapolated from a Gaussian smearing of 0.2 eV. Each energy had a search for lower electronic states. rev-vdW-DF2's also tested for a magnet, and the other methods have spin only where it found one. Wavenumbers are with the slab held still, so by the reduced mass the stretch of a bond to one of its atoms is too low, by up to about half where that atom is much the lighter. Reactants and products are each at their lowest found, and apart, from runs that aren't among those timed here. Atoms count as bonded within 1.22 times the sum of their covalent radii plus 0.1 Å, and hollows of different stacking aren't told apart.", "search": "The learned potential PET-MAD began 18 scans and 40 guesses with the bonds half made, and refined the lowest, which it also tried at 24 other places. Another learned potential climbed from 32 copies of the lowest tops. DFT tried 2 of the lowest paths, and a lower one may exist. Moves between sites and conformers are taken to be faster than the step. One calculator jumped between all these structures, which is the likely cause of any warning on its trajectory's energy.", "known_errors": ["Against 15 barriers of small molecules on Ru, Rh, Ir and NiAl, derived from measurements (three are those of functionals that match molecular beams, one of them RPBE), the mean absolute error was 0.41 eV (46% of the mean size) in rev-vdW-DF2, 0.50 (55%) in r²SCAN+rVV10, 0.35 (39%) in optB88-vdW and 0.16 (18%) in RPBE. On average rev-vdW-DF2 put the 7 from the gas 0.56 eV (77%) too low, the 5 splittings on the surface 0.29 eV (31%) too low and the 3 recombinations 0.28 eV (22%) too high. In rev-vdW-DF2, 29 differences between them of over 0.2 eV (0.87 on average) were 58% off, and 86% had the right sign. So rev-vdW-DF2 missed our pass mark (0.2 eV and 25%, with differences under 50% off and 85% right in sign). RPBE met it. Trends between faces are barely tested. No measured case had a halogen, a precursor or a large ligand, or was on Mo or a silicide.", "A random 162 steps were searched again on PET-MAD alone, about three times as hard and from another seed. In rev-vdW-DF2 its top was over 0.1 eV lower (about 14% of a typical barrier) in 24, and that much higher in 11. Only 10 of the lower ones were converged saddles that lead to the products, and those were at most 0.5 eV lower.", "As a test of the program alone, VASP made r²SCAN+rVV10 single points on the same structures for 1099 steps of smaller fragments without spin. Its barriers differed from our DFT code's by a mean 0.004 eV (0.6% of their mean size), and by at most 0.03."], "outcome": "The top is a saddle that was converged on DFT's forces, with a negative curvature along its mode. DFT relaxations from its two sides gave the structures before and after it. Those could stop at 0.05 eV/Å, so either may be a shelf and no true minimum.", "top_above_the_reactants_eV": {"rev-vdW-DF2": 0.45, "r²SCAN+rVV10": 0.47, "optB88-vdW": 0.41, "RPBE": 0.4, "range": "0.07 eV, 16% of their mean size (0.06 eV without RPBE)"}, "reaction_energy_eV": {"rev-vdW-DF2": -1.97, "r²SCAN+rVV10": -2.12, "optB88-vdW": -2.02, "RPBE": -1.95, "range": "0.17 eV, 8% of their mean size (0.15 eV without RPBE)", "signs": "agree"}, "rates": {"about": "By transition-state theory, at kT/h over the highest in free energy of the top and the two sides, with no tunnelling, diffusion or count of equivalent paths. Where two fragments meet, a constant is per site, and is to be multiplied by both coverages. The adsorbate's atoms vibrate harmonically on a rigid slab, with imaginary modes and those under 50 cm⁻¹ raised to that, which understates the entropy of what is loosely bound.", "°C": [200, 300, 400], "forward": {"rev-vdW-DF2_zero_point_change_to_the_top_eV": -0.08, "rev-vdW-DF2_prefactor_over_the_top_at_300_°C_per_s": "1.3e+13", "log10_rate_constant_per_s": {"rev-vdW-DF2": [9.2, 9.9, 10.5], "r²SCAN+rVV10": [8.9, 9.7, 10.2], "optB88-vdW": [9.5, 10.2, 10.7], "RPBE": [9.6, 10.3, 10.8], "range": [0.7, 0.6, 0.6], "range_without_RPBE": [0.6, 0.5, 0.5]}}, "backward": {"rev-vdW-DF2_zero_point_change_to_the_top_eV": -0.02, "rev-vdW-DF2_prefactor_over_the_top_at_300_°C_per_s": "8.2e+12", "log10_rate_constant_per_s": {"rev-vdW-DF2": [-12.6, -8.1, -5.0], "r²SCAN+rVV10": [-14.5, -9.7, -6.3], "optB88-vdW": [-12.8, -8.3, -5.1], "RPBE": [-12.0, -7.6, -4.6], "range": [2.5, 2.1, 1.7], "range_without_RPBE": [1.9, 1.6, 1.3]}}}, "in_rev-vdW-DF2": {"apart": {"NH2N*": "N to 3 W; N to 1 W", "NH2*": "N to 2 W", "N*": "N to 3 W"}, "along_the_path": {"before": {"eV_against_the_top_on_the_structures_mesh": -0.29, "parting_N1–N2_Å": 1.44, "bonded": "N to 3 W; N to 1 W"}, "top": {"eV_against_the_top_on_the_structures_mesh": 0.0, "parting_N1–N2_Å": 1.79, "bonded": "N to 3 W; N to 1 W"}, "after": {"eV_against_the_top_on_the_structures_mesh": -1.81, "parting_N1–N2_Å": 3.25, "bonded": "N to 3 W; N to 1 W"}}, "at_the_top": {"bonds_to_the_slab_Å": {"N1–W(s)": [2.04, 2.04, 2.32], "N2–W(s)": [2.12]}, "own_bonds_Å": {"N1–N2": 1.79, "N2–H3": 1.02, "N2–H4": 1.02}, "bader_charge_e": -1.11, "bader_charges_e": {"N1": -1.01, "N2": -0.87, "H3": 0.39, "H4": 0.39}, "work_function_eV": {"clean": 5.02, "with_it": 4.49}, "d_band_centre_of_the_bonded_atoms_when_clean_eV": 0.0, "largest_move_of_a_slab_atom_Å": 0.11, "wavenumbers_cm-1": "533i 180 193 438 468 488 616 780 803 1482 3348 3467", "structure_Å": "N1 0.00 0.00 1.28; N2 1.27 -0.90 2.17; H3 0.75 -1.57 2.74; H4 1.73 -0.19 2.74; W(s) 1.63 -1.15 0.09; W(s) 0.66 1.49 0.05; W(s) -1.19 -1.12 0.05"}}, "run_times": ["a search for a fragment's poses with the learned potential PET-MAD (68 atoms): 80 s on 16 vCPUs (Intel Xeon).", "a search for a step's saddles with the learned potential PET-MAD (68 atoms): 542 s on 16 vCPUs (Intel Xeon).", "rev-vdW-DF2 search for a saddle and its ends in our DFT code, with the learned potential PET-MAD choosing the steps (68 atoms): 693 s on 16 vCPUs (AMD EPYC).", "rev-vdW-DF2 relaxation of a slab in our DFT code (64 atoms): 78 s on 16 vCPUs (Intel Xeon).", "rev-vdW-DF2 single point on a slab in our DFT code, with a search for lower electronic states, 3 runs (64 to 68 atoms): 35 to 508 s each on 16 vCPUs (AMD EPYC, Intel Xeon).", "r²SCAN+rVV10 single point on a slab in our DFT code, with a search for lower electronic states, 2 runs (64 to 68 atoms): 196 to 368 s each on 16 vCPUs (Intel Xeon).", "optB88-vdW single point on a slab in our DFT code, with a search for lower electronic states, 2 runs (64 to 68 atoms): 44 to 75 s each on 16 vCPUs (AMD EPYC).", "RPBE single point on a slab in our DFT code, with a search for lower electronic states, 2 runs (64 to 68 atoms): 36 to 100 s each on 16 vCPUs (AMD EPYC, Intel Xeon).", "searches for saddles and their ends with a learned potential, and not DFT (68 atoms): 14 s on one shared H100.", "rev-vdW-DF2 force constants of an adsorbate by finite differences in our DFT code (68 atoms): 1,635 s on 16 vCPUs (Intel Xeon)."]}